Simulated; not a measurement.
{"step": "MoO2Br2* → MoO2Br* + Br*", "covered_by": "H*, 20 in the cell, or 14.8 a nm²", "face": "Mo₃Si(110)", "about": "Part of a network of reactions for the thermal atomic layer deposition of Mo3Si on itself. The slab was cut from the crystal at rev-vdW-DF2's lattice (a = 4.891 Å), and is 6.7 Å thick, with its lowest 44% of atoms held and Si outermost. In rev-vdW-DF2 it had the lowest surface energy of 15 endings of 5 low-index faces that aren't polar, each in its smallest cell, at chemical potentials midway between those of the film's equilibria with its two neighbouring solids. In rev-vdW-DF2's tests of this slab with Cl, CO and an adatom, a finer k-mesh than the energies' moved an energy of adsorption by up to 0.008 eV (0.5%), a wider cell (where the site was the same) by 0.005 eV (0.3%), and more held layers by 0.05 eV (3.1%), where the percentages are of those energies' mean size.", "method": "Plane-wave PAW DFT in our DFT code. rev-vdW-DF2 made the structures and vibrations, from starts that learned potentials proposed, and r²SCAN+rVV10, optB88-vdW and RPBE are single points on those structures. optB88-vdW is close kin to rev-vdW-DF2, so their agreement shows little. RPBE has no dispersion, so it binds large fragments too weakly, to the slab and to each other. A star marks what is adsorbed. Energies are electronic, with no zero-point energy unless they say so. PET-MAD ran with D3 dispersion. The slab is Mo48Si24, with its lowest 32 atoms held, in a cell of 1.35 nm² by 22.5 Å, with a dipole correction. Its k-mesh is 2×2 shifted for structures and 3×3 shifted for energies, which are extrapolated from a Gaussian smearing of 0.2 eV. Each energy had a search for lower electronic states. rev-vdW-DF2's also tested for a magnet, and the other methods have spin only where it found one. In a bond or a structure the slab's atoms are marked (s) and the layer's (l), and z is from the slab's highest atom under the layer alone. Atoms count as bonded within 1.22 times the sum of their covalent radii plus 0.1 Å, and hollows of different stacking aren't told apart. Wavenumbers are with the slab held still, so by the reduced mass the stretch of a bond to one of its atoms is too low, by up to about half where that atom is much the lighter. The layer is held still too, so the stretch of a heavy atom's bond to one of its light atoms can be several times too low. The layer's copies are spectators, and whatever the equation names is added to them. Every structure has that same count, which stay whole on the slab but are arranged anew, and its energy is taken against the layer alone, as its own search arranged it, which needn't be the lowest way. What is added can squeeze the spectators into the rest of a small cell, which can cost more than on a wide face at this coverage. Only a metal atom that is added, bare or in a complex, may bond to spectators, and not if one of its ligands is their like. Any other bond to one counts as another species, and so as another step. Whether such a layer would form, or last at a process's temperature, isn't tested here. Each reactant and product is at its lowest found, in a cell of its own with the whole layer. But MoO2Br2* was sought by landing the free molecule, so a lower form may lie behind a barrier. A path may pass through such a form, and the values still count from the given one.", "the_layer_alone_in_rev-vdW-DF2": {"copies_by_their_bonds": {"H to 1 Mo": 8, "H to 3 Mo": 7, "H to 1 Si": 4, "H to 1 Mo and 1 Si": 1}}, "search": "The learned potential PET-MAD began 18 scans and 40 guesses with the bonds half made, tried tops in 80 further arrangements of the spectators, and refined the lowest. DFT tried 2 of its lowest paths, and a lower one may exist. Moves between sites, of the spectators too, are taken to be faster than the step.", "known_errors": ["Against 15 barriers of small molecules on Ru, Rh, Ir and NiAl, derived from measurements (three are those of functionals that match molecular beams, one of them RPBE), the mean absolute error was 0.41 eV (46% of the mean size) in rev-vdW-DF2, 0.50 (55%) in r²SCAN+rVV10, 0.35 (39%) in optB88-vdW and 0.16 (18%) in RPBE. On average rev-vdW-DF2 put the 7 from the gas 0.56 eV (77%) too low, the 5 splittings on the surface 0.29 eV (31%) too low and the 3 recombinations 0.28 eV (22%) too high. In rev-vdW-DF2, 29 differences between them of over 0.2 eV (0.87 on average) were 58% off, and 86% had the right sign. So rev-vdW-DF2 missed our pass mark (0.2 eV and 25%, with differences under 50% off and 85% right in sign). RPBE met it. Trends between faces are barely tested. No measured case had a halogen, a precursor or a large ligand, or was on Mo or a silicide.", "In all 26 whole reactions that were checked against tabulated enthalpies (of metal halides, carbonyls and RuO₄), all four methods put the way from the gaseous precursor to the film too far uphill, by a mean 1.6 to 1.9 eV a molecule (47% to 57% of the mean size). Their spread doesn't show this error, and how it's shared among the steps is unknown.", "That check is of clean faces. Among spectators only two values were checked, water's binding among O on Ru and CO's barrier to burning among O on Rh (with 0.44 of a layer, against the measured 0.5), and the mean absolute error was 0.18 eV (20% of the mean size) in rev-vdW-DF2, 0.33 (37%) in r²SCAN+rVV10, 0.18 (21%) in optB88-vdW and 0.27 (30%) in RPBE. These are too few for a pass.", "A lower arrangement may exist. A fragment that is no step's reactant has seldom had such a start.", "Of 161 random states and tops on covered faces, a search twice as long from another seed found one lower by over 0.1 eV for 29 (18%), by 1.12 eV at most, and only a higher one for 25. It found one for 1 of the 2 that had none.", "In 14 random cases with no spin in the narrower cells, VASP's r²SCAN+rVV10 gave the saddles' heights over their two ends within 0.008 eV of this program's on average (1.0% of their mean size), and 0.04 eV at worst."], "outcome": "The top is a saddle that was converged on DFT's forces, with a negative curvature along its mode. DFT relaxations from its two sides gave the structures before and after it. Those could stop at 0.05 eV/Å, so either may be a shelf and no true minimum.", "top_above_the_reactants_eV": {"covered": {"rev-vdW-DF2": 1.42, "r²SCAN+rVV10": 1.42, "optB88-vdW": 1.45, "RPBE": 1.14, "range": "0.31 eV, 23% of their mean size (0.03 eV without RPBE)"}, "clean": {"rev-vdW-DF2": 0.5, "r²SCAN+rVV10": 0.57, "optB88-vdW": 0.48, "RPBE": 0.26}}, "top_above_the_free_molecule_eV": {"covered": {"rev-vdW-DF2": -1.61, "r²SCAN+rVV10": -2.26, "optB88-vdW": -1.42, "RPBE": 0.17, "range": "2.43 eV, 178% of their mean size (0.84 eV without RPBE)", "signs": "differ, but only by RPBE's"}, "clean": {"rev-vdW-DF2": -2.88, "r²SCAN+rVV10": -3.05, "optB88-vdW": -2.86, "RPBE": -1.06}}, "rise_of_the_top_from_the_clean_face_eV": {"rev-vdW-DF2": 1.27, "r²SCAN+rVV10": 0.79, "optB88-vdW": 1.44, "RPBE": 1.23, "range": "0.65 eV, 55% of their mean size (0.65 eV without RPBE)", "signs": "agree"}, "entrance": "PET-MAD pressed the molecule through the layer onto the slab and lifted it off in several ways, and DFT relaxed only the highest point of the lowest one or two, with the height of its centre held and springs that keep its bonds from stretching far, which can raise it. A point whose layer then moved by over 0.8 Å is passed over, so the easiest way in may be lower. It lay 3.7 Å from the slab, and at -0.30 eV against the free molecule in rev-vdW-DF2. So no clear barrier over the gas was seen, but the potential may hide one further in. The layer moved by up to 0.5 Å in that relaxation, so a point further in may lie higher.", "rates": {"about": "By transition-state theory, at kT/h over the highest in free energy of the top and the two sides, with no tunnelling, diffusion or count of equivalent paths. Where two fragments meet, a constant is per site, and is to be multiplied by both coverages. The adsorbate's atoms vibrate harmonically on a rigid slab, with imaginary modes and those under 50 cm⁻¹ raised to that, which understates the entropy of what is loosely bound. They leave out the layer's own vibrations and the entropy of its arrangements. The products apart have no energy here, so no rise to them is counted.", "°C": [200, 300, 400], "forward": {"rev-vdW-DF2_zero_point_change_to_the_top_eV": -0.03, "rev-vdW-DF2_prefactor_over_the_top_at_300_°C_per_s": "7.5e+12", "log10_rate_constant_per_s": {"rev-vdW-DF2": [-2.0, 0.7, 2.5], "r²SCAN+rVV10": [-2.1, 0.6, 2.4], "optB88-vdW": [-2.3, 0.3, 2.2], "RPBE": [1.0, 3.1, 4.6], "range": [3.3, 2.8, 2.4], "range_without_RPBE": [0.3, 0.4, 0.3]}}, "from_the_gas": {"about": "Of an ideal gas that is trapped at every collision, and then either leaves or takes this step, on 15 sites a nm². It assumes a free way to where the path begins, which may be a ready hole in the layer, so the real chance may be orders of magnitude lower.", "collisions_per_site_and_s_at_10_Pa": [4800.0, 4300.0, 4000.0], "log10_chance_per_collision_if_the_way_in_is_free": {"rev-vdW-DF2": [0.0, 0.0, 0.0], "r²SCAN+rVV10": [0.0, 0.0, 0.0], "optB88-vdW": [0.0, 0.0, 0.0], "RPBE": [-8.3, -7.8, -7.5], "range": [8.3, 7.8, 7.5], "range_without_RPBE": [0.0, 0.0, 0.0]}}}, "in_rev-vdW-DF2": {"apart": {"MoO2Br2*": "Mo to 3 Mo and 1 Si; Br to 1 Mo (×2); O to 1 Mo and 1 Si (×2)"}, "along_the_path": {"before": {"eV_against_the_top_on_the_structures_mesh": -0.21, "parting_Mo1–Br3_Å": 2.76, "bonded": "Mo to 3 Mo and 2 Si; Br to 1 Mo; Br to 1 Mo and 1 Si; O to 1 Mo and 1 Si; O to 1 Si"}, "top": {"eV_against_the_top_on_the_structures_mesh": 0.0, "parting_Mo1–Br3_Å": 4.33, "bonded": "Mo to 3 Mo and 2 Si; Br to 1 Mo; Br to 1 Mo and 1 Si; O to 1 Mo and 1 Si; O to 1 Si"}, "after": {"eV_against_the_top_on_the_structures_mesh": -0.03, "parting_Mo1–Br3_Å": 4.57, "bonded": "Mo to 3 Mo and 2 Si; Br to 1 Mo; Br to 1 Mo and 1 Si; O to 1 Mo and 1 Si; O to 1 Si"}}, "at_the_top": {"bonds_to_the_slab_Å": {"Mo1–Si(s)": [2.46, 2.67], "Mo1–Mo(s)": [2.63, 2.74, 3.11], "Br2–Mo(s)": [2.69], "Br3–Mo(s)": [2.71], "Br3–Si(s)": [2.84], "O4–Si(s)": [1.72], "O4–Mo(s)": [2.38], "O5–Si(s)": [1.67]}, "own_bonds_Å": {"Mo1–Br2": 2.9, "Mo1–O4": 2.0, "Mo1–O5": 1.94}, "bader_charge_e": -2.55, "bader_charges_e": {"Mo1": 1.04, "Br2": -0.47, "Br3": -0.49, "O4": -1.33, "O5": -1.31}, "work_function_eV": {"the_layer_alone": 5.22, "with_it": 4.92}, "wavenumbers_cm-1": "22i 58 66 77 112 140 143 169 185 206 238 415 565 569 638", "to_the_nearest_spectators_Å": ["O5–H(l) 2.46", "O5–H(l) 2.46", "O4–H(l) 2.48"], "structure_Å": "Mo1 0.00 0.00 0.69; Br2 2.51 0.82 1.87; Br3 -1.51 3.90 1.80; O4 -1.99 0.01 0.91; O5 0.82 -1.61 1.38; Mo(s) -1.21 1.26 -1.88; Mo(s) 0.78 -0.15 -1.82; Mo(s) -1.66 -1.40 -0.98; Si(s) 0.77 2.15 -0.22; Si(s) 0.71 -2.46 -0.05; Mo(s) 3.10 1.05 -0.75; Mo(s) -0.91 3.95 -0.84; Si(s) -3.11 4.95 -0.30; Si(s) -3.30 0.39 -0.14; H(l) 1.90 -3.75 0.84; H(l) -0.38 -3.72 0.96; H(l) -4.27 -0.96 0.92"}}, "doubts": ["Some of these results are doubtful; see the notes after them."], "notes_on_the_results": {"doubts": ["On PET-MAD 17 of 112 starts of MoO2Br2* on the clean face broke up, so it may split as it lands. Its state is only the lowest that stayed whole."]}, "run_times": ["a search for a fragment's layers with the learned potential PET-MAD (104 atoms): 1,509 s on 16 vCPUs (AMD EPYC).", "anneals by molecular dynamics, and relaxations with a learned potential, and not DFT (92 atoms): 93 s on one shared H100.", "relaxations with a learned potential, and not DFT (92 atoms): 1 s on one shared H100.", "rev-vdW-DF2 relaxation of a slab in our DFT code, 5 runs (92 atoms): 90 to 196 s each on 16 vCPUs (AMD EPYC, Intel Xeon).", "rev-vdW-DF2 single point on a slab in our DFT code, with a search for lower electronic states, 3 runs (92 to 97 atoms): 21 to 468 s each on 16 vCPUs (AMD EPYC, Intel Xeon).", "a search for a fragment's poses with the learned potential PET-MAD (77 atoms): 1,383 s on 16 vCPUs (AMD EPYC).", "a search for a step's saddles with the learned potential PET-MAD, 2 runs (77 to 97 atoms): 792 to 1,646 s each on 16 vCPUs (AMD EPYC, Intel Xeon).", "a search for a fragment's poses among spectators with the learned potential PET-MAD (97 atoms): 855 s on 16 vCPUs (Intel Xeon).", "rev-vdW-DF2 search for a saddle and its ends in our DFT code, with the learned potential PET-MAD choosing the steps (97 atoms): 2,971 s on 16 vCPUs (Intel Xeon).", "r²SCAN+rVV10 single point on a slab in our DFT code, with a search for lower electronic states, 2 runs (92 to 97 atoms): 191 to 254 s each on 16 vCPUs (AMD EPYC, Intel Xeon).", "optB88-vdW single point on a slab in our DFT code, with a search for lower electronic states, 2 runs (92 to 97 atoms): 47 to 77 s each on 16 vCPUs (AMD EPYC).", "RPBE single point on a slab in our DFT code, with a search for lower electronic states, 2 runs (92 to 97 atoms): 54 to 58 s each on 16 vCPUs (AMD EPYC, Intel Xeon).", "rev-vdW-DF2 force constants of an adsorbate by finite differences in our DFT code (97 atoms): 417 s on 16 vCPUs (AMD EPYC)."]}